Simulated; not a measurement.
{"reaction": "[AlH2(NEt2)]2 → 2 AlH2(NEt2)", "what": "Splitting the dimer of (diethylamido)dihydridoaluminium, in the gas", "ligands": {"NEt2": "diethylamido"}, "about": "Each species is calculated as one uncharged molecule in vacuum, in its lowest form found, whatever its form in a real solid, liquid or vapour. Molecules are chosen to fill series, and some have never been made.", "series": ["Splitting the dimer of MH2(NEt2), in the gas", "Splitting the dimer of Al(NEt2)Z2, in the gas", "Splitting the dimer of AlH2Z, in the gas"], "method": {"program": "The DFT code, in Gaussian basis sets, with all electrons and scalar relativity (X2C).", "structures": "Shapes, conformers and spins were searched with the learned potential OrbMol-v2. The lowest few of each spin were then relaxed in PBE0-D3(BJ), which also gave the harmonic vibrations. That used x2c-TZVPPall on C and H, and the energies' basis on other atoms.", "energies": "Single points on those structures, each with a search for lower electronic states, in x2c-TZVPPall (quadruple zeta from K on) with added diffuse functions, and with no counterpoise correction. Open shells are unrestricted, and so is a singlet where that lowers it. Each species has the spin that is lowest in ωB97M-V, which is the main method. ωB97M(2) is a double hybrid.", "CCSD(T)": "On restricted Hartree–Fock orbitals, in x2c-TZVPPall, plus MP2's change on going to x2c-QZVPPall with added diffuse functions. Hf to Hg instead have cc-pwCVTZ-PP and cc-pwCVQZ-PP, with core potentials. The valence is correlated, with any shells just under it, and the rest is frozen. It isn't extrapolated to a complete basis.", "thermal_terms": "An ideal gas at 1 bar, of rigid rotors with PBE0-D3(BJ)'s unscaled harmonic vibrations. The entropy of modes under about 100 cm⁻¹ is damped by Grimme's formula. Only one conformer counts, so entropies and free energies of floppy molecules are rough. All the methods share these terms, and the spin–orbit shift.", "charges_and_bond_orders": "Intrinsic charges and spin populations come from the DFT code's own form of intrinsic atomic orbitals, and bond orders are Wiberg–Mayer indices in similar orbitals.", "spin_orbit_coupling": "Only degenerate radicals' first-order lowering is counted, from their PBE0 orbitals, or for a free atom from the DFT code's built-in PBE atom."}, "check_against_measurements": "This reaction counts as unchecked, as the check had too few cases like it. On 20 measured enthalpies of splitting dimers (halides of Li, Na, K, Al, Ga, In, Sn and Fe, and Al2Me6), ωB97M-V is off by a mean of 5 kJ/mol (3.1%), and passes the marks that were set beforehand.", "check_of_the_search": "Of 139 random reactions that were searched again, with 2.5 times the effort and other random starts, 0 of 263 species and 2 of 32 saddles came out over 4 kJ/mol lower. The largest fall in a barrier was 41 kJ/mol (13%). The reaction enthalpies moved by a mean of 0.1 kJ/mol (0.04%). That leaves out 1 whose repeat hadn't ended.", "products_less_reactants": {"enthalpy_at_298_K_kJ_per_mol": {"ωB97M-V": 238.0, "PBE0-D3(BJ)": 238.9, "r²SCAN-D4": 235.3, "ωB97M(2)": 233.0, "CCSD(T)": 233.7}, "agreement": "The 5 values agree on its sign. They span 6 kJ/mol, or 2% of ωB97M-V's.", "its_parts_kJ_per_mol": {"ωB97M-V electronic energy": 246.8, "spin–orbit shift": 0.0, "PBE0-D3(BJ) zero-point energy": -12.0, "heating to 298 K": 3.2}, "PBE0-D3(BJ)_entropy_at_298_K_J_per_mol_K": 219, "ωB97M-V_Gibbs_energy_at_1_bar_kJ_per_mol": {"298 K": 173, "500 K": 129, "700 K": 86}, "D3(BJ)_dispersion's_part_of_PBE0's_value_kJ_per_mol": 32.6}, "ceilings_on_the_rate": {"method": "A rough ceiling, as no path was searched: the equilibrium constant, times the rate at which the two products would rejoin if every collision of hard spheres 5 Å across did so, and at most kT/h. A barrier to rejoining, a change of spin or the need to line up makes the real rate lower, perhaps by powers of ten. It's the forward rate alone, in the high-pressure limit, so a small molecule at a reactor's pressure can be far slower, and a surface far faster. The rates aren't checked against measurements, and an error of 10 kJ/mol changes one 8-fold at 300 °C. The methods share their entropies, whose error can be tenfold too, and isn't in the spread.", "200 °C": {"log10_of_the_rate_per_s": {"ωB97M-V": -5.4, "PBE0-D3(BJ)": -5.5, "r²SCAN-D4": -5.1, "ωB97M(2)": -4.9, "CCSD(T)": -4.9}, "spread_across_methods_in_powers_of_ten": 0.6, "in_ωB97M-V": {"set_by": "the products' parting", "ΔH_kJ_per_mol": 236, "log10_of_the_prefactor_of_exp(−ΔH/RT)_per_s": 20.7}}, "300 °C": {"log10_of_the_rate_per_s": {"ωB97M-V": -0.9, "PBE0-D3(BJ)": -1.0, "r²SCAN-D4": -0.6, "ωB97M(2)": -0.4, "CCSD(T)": -0.5}, "spread_across_methods_in_powers_of_ten": 0.5, "in_ωB97M-V": {"set_by": "the products' parting", "ΔH_kJ_per_mol": 235, "log10_of_the_prefactor_of_exp(−ΔH/RT)_per_s": 20.5}}, "400 °C": {"log10_of_the_rate_per_s": {"ωB97M-V": 2.3, "PBE0-D3(BJ)": 2.2, "r²SCAN-D4": 2.5, "ωB97M(2)": 2.6, "CCSD(T)": 2.6}, "spread_across_methods_in_powers_of_ten": 0.5, "in_ωB97M-V": {"set_by": "the products' parting", "ΔH_kJ_per_mol": 234, "log10_of_the_prefactor_of_exp(−ΔH/RT)_per_s": 20.4}}}, "species": [{"species": "[AlH2(NEt2)]2", "name": "(diethylamido)dihydridoaluminium dimer", "formula": "C8H24Al2N2", "spin": "singlet", "starts_relaxed": {"by the learned potential": 80, "by DFT, until clearly higher": 2}, "in_PBE0-D3(BJ)": {"bonds_to_the_centre": [{"ligand": "H", "count": 4, "distances_Å": {"Al–H": 1.593}, "bond_order": 0.9, "relaxed_force_constant_N_per_m": 201, "ligand's_intrinsic_charge_e": -0.24}, {"ligand": "NEt2", "count": 2, "binds": "bridging", "distances_Å": {"Al–N": [1.962, 1.962]}, "sum_of_those_bonds'_orders": 1.04, "ligand's_intrinsic_charge_e": -0.26}], "angles_degrees": {"H–Al–H": [122], "H–Al–N": [110], "N–Al–N": [90]}, "distance_between_the_centres_Å": 2.77, "bond_order_between_the_centres": 0.06, "centre's_charge_e": {"intrinsic": 0.74, "Bader": 2.33}, "dipole_moment_D": 0.23, "highest_filled_level_eV": -7.31, "orbital_gap_eV": 7.13, "zero_point_energy_kJ_per_mol": 815.0, "entropy_at_298_K_J_per_mol_K": 532, "strongest_harmonic_infrared_bands_[cm⁻¹,km/mol]": [[742, 1246], [880, 152], [1868, 302], [1876, 434], [3128, 177]], "atoms_Å": "Al 0.000 0.000 0.000; H 1.430 0.494 -0.498; H -0.867 -1.048 -0.832; C -1.236 4.030 0.761; C -0.489 2.838 0.198; N -1.115 1.534 0.501; C -2.502 1.421 0.002; C -2.646 1.633 -1.491; H -2.225 4.146 0.315; H -0.676 4.946 0.562; H -1.355 3.941 1.844; H -0.366 2.951 -0.884; H 0.520 2.815 0.614; H -3.152 2.116 0.543; H -2.857 0.420 0.259; H -3.679 1.453 -1.792; H -2.390 2.651 -1.789; H -2.010 0.941 -2.047; Al -0.947 1.031 2.390; H -2.362 0.611 2.990; H 0.008 2.069 3.133; C 0.054 -3.053 1.601; C -0.636 -1.816 2.138; N 0.090 -0.554 1.880; C 1.461 -0.545 2.430; C 1.530 -0.769 3.927; H 1.006 -3.243 2.099; H -0.579 -3.927 1.758; H 0.239 -2.962 0.528; H -0.822 -1.927 3.211; H -1.621 -1.723 1.674; H 2.076 -1.288 1.913; H 1.898 0.426 2.190; H 2.561 -0.673 4.269; H 1.179 -1.762 4.212; H 0.931 -0.027 4.461"}}, {"species": "AlH2(NEt2)", "name": "(diethylamido)dihydridoaluminium", "formula": "C4H12AlN", "spin": "singlet", "starts_relaxed": {"by the learned potential": 32, "by DFT, until clearly higher": 3}, "in_PBE0-D3(BJ)": {"bonds_to_the_centre": [{"ligand": "H", "count": 2, "distances_Å": {"Al–H": 1.584}, "bond_order": 0.92, "relaxed_force_constant_N_per_m": 211, "ligand's_intrinsic_charge_e": -0.23}, {"ligand": "NEt2", "count": 1, "distances_Å": {"Al–N": 1.772}, "bond_order": 0.99, "relaxed_force_constant_N_per_m": 388, "ligand's_intrinsic_charge_e": -0.34}], "angles_degrees": {"H–Al–H": [125], "H–Al–N": [117, 118]}, "centre's_charge_e": {"intrinsic": 0.8, "Bader": 2.27}, "dipole_moment_D": 1.15, "highest_filled_level_eV": -6.45, "orbital_gap_eV": 5.61, "zero_point_energy_kJ_per_mol": 401.5, "entropy_at_298_K_J_per_mol_K": 375, "strongest_harmonic_infrared_bands_[cm⁻¹,km/mol]": [[585, 171], [767, 252], [1222, 112], [1924, 348], [3125, 120]], "atoms_Å": "Al 0.000 0.000 0.000; H -0.069 -0.146 -1.575; H 1.185 0.682 0.798; C -2.683 -2.750 0.702; C -2.493 -1.293 0.313; N -1.354 -0.649 0.941; C -1.395 -0.570 2.390; C -2.559 0.238 2.942; H -1.782 -3.329 0.489; H -2.912 -2.862 1.764; H -3.513 -3.186 0.142; H -2.356 -1.230 -0.771; H -3.417 -0.741 0.529; H -1.417 -1.576 2.831; H -0.458 -0.118 2.727; H -3.521 -0.221 2.708; H -2.558 1.249 2.529; H -2.486 0.311 4.029"}}], "notes_on_the_results": {"remarks": ["The dimer is bridged by 2 NEt2."]}, "run_times": ["search over shapes, conformers and spins, with the learned potential OrbMol-v2, 2 runs (18 to 36 atoms): 68 to 744 s each on 4 vCPUs (AMD EPYC).", "PBE0-D3(BJ) relaxations and vibrations, in the DFT code (36 atoms): 330 s on 16 vCPUs (AMD EPYC).", "single points in four functionals, with PBE0's charges and bond orders, in the DFT code (36 atoms): 163 s on 16 vCPUs (AMD EPYC).", "PBE0-D3(BJ) relaxations and vibrations, in the DFT code (18 atoms): 124 s on 8 vCPUs (AMD EPYC).", "single points in four functionals, with PBE0's charges and bond orders, in the DFT code (18 atoms): 71 s on 8 vCPUs (AMD EPYC).", "CCSD(T) in a triple-zeta basis, and MP2 in a quadruple-zeta one, in the DFT code (36 atoms): 61 s on one H100.", "CCSD(T) in a triple-zeta basis, and MP2 in a quadruple-zeta one, in the DFT code (18 atoms): 112 s on 16 vCPUs (AMD EPYC)."]}